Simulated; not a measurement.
{"series": "Capture at the (+2/+1) level of defects on a site of Ge in germanium", "what_changes": "the atom that is put in", "about": "These values are gathered from the members' own records, and the series may have further members that aren't given here. A pair of members is compared in the methods that have both. The methods disagree on it if two put it in opposite orders, each by more than any stated margin, and it's otherwise too close to tell if one is within that margin. Signs are counted likewise. A percentage is null where the mean size is within the margin. Agreement between methods doesn't show that they're right.", "quantities": [{"quantity": "the level above the valence band, in eV", "methods_and_checks": ["DFT, in supercells of 120 to 224 sites, with the screened hybrid HSE06, r²SCAN with 1/ε∞ of exact exchange (DD-r²SCAN), the middle-range hybrid HISS and plain r²SCAN. Each has its own band edges and its own curves, along the line between the two charges' minima. A small v is a vacancy. HSE06's levels passed their lab check, missing 55 measured ones, mostly in Si, Ge and GaN, by 0.13 eV on average (10% of the gap), while HISS's and r²SCAN's failed it. HSE06's differences within a host missed by 0.14 eV, nearly their own mean size, its only three in oxides were about 0.4 eV too shallow, and no gate oxide or silicon nitride was checked."], "members": [{"member": "S_Ge", "DD-r²SCAN": 0.19, "HISS": 0.5}, {"member": "Se_Ge", "HSE06": 0.3, "DD-r²SCAN": 0.2, "HISS": 0.51, "r²SCAN": 0.04}]}, {"quantity": "the mean of the two charges' relaxation energies, in eV", "methods_and_checks": ["DFT, in supercells of 120 to 224 sites, with the screened hybrid HSE06, r²SCAN with 1/ε∞ of exact exchange (DD-r²SCAN), the middle-range hybrid HISS and plain r²SCAN. Each has its own band edges and its own curves, along the line between the two charges' minima. A small v is a vacancy. These missed their lab check: 20 in HSE06, mostly in GaN, were too large by 0.17 eV on average (53% of their mean), as an offset and not a factor, though changes within a host were good to 28%."], "members": [{"member": "S_Ge"}, {"member": "Se_Ge"}]}, {"quantity": "the classical barrier to capturing a hole, in eV, where the level is in the gap and the curves give one under 2.5", "methods_and_checks": ["DFT, in supercells of 120 to 224 sites, with the screened hybrid HSE06, r²SCAN with 1/ε∞ of exact exchange (DD-r²SCAN), the middle-range hybrid HISS and plain r²SCAN. Each has its own band edges and its own curves, along the line between the two charges' minima. A small v is a vacancy. These missed their lab check: half of 16 in HSE06 were 0.12 to 2.3 eV where the measured activation energy is under 0.09, so a high one doesn't show that the real capture is slow."], "members": [{"member": "S_Ge", "r²SCAN": 0.0}, {"member": "Se_Ge", "r²SCAN": 0.01}]}]}